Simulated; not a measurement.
{"formula": "Rb3NaRu2O8", "space_group": "P-3m1", "property": "lattice thermal conductivity", "of": {"temperature_K": 300}, "method": {"name": "the phonons' Boltzmann equation by relaxation times, with three-phonon and isotope scattering but none by spins, and wave-like tunnelling between branches, on forces from r²SCAN", "program": "The DFT code and phono3py 4.13, with our own scripts for the force constants", "known_error": "In our tests near 300 K, some in PBEsol, crystals that were too anharmonic for this method or had imaginary modes came out at 0.3 to 4 times the measured value."}, "notes": ["The crystal is taken as perfectly ordered, and any mixing of its elements on one kind of site, as in a solid solution, would usually lower the conductivity, and greatly if their masses differ widely.", "An element's sites are numbered in the order in which the structure lists them.", "The remaining notes are on the crystal's structure and ground state.", "r²SCAN can choose the wrong magnetic order, or give one to a crystal that really has none."], "caution": "Some of these results are doubtful; see the notes after them.", "structure": {"cell": {"a": 6.053, "c": 7.913}, "sites": [["Rb", "1a", 0, 0, 0], ["Rb", "2d", "1/3", "2/3", 0.3469], ["Na", "1b", 0, 0, 0.5], ["Ru", "2d", "1/3", "2/3", 0.7821], ["O", "2d", "1/3", "2/3", 1.0025], ["O", "6i", 0.1771, 0.8229, 0.6935]], "relaxed_in": "r²SCAN", "starting_structure": "a calculated one from the Materials Project"}, "values": {"conductivity_W_per_m_K": null}, "ground_state": {"method": "r²SCAN", "program": "dft", "energy_above_hull_meV_per_atom": 1, "magnetic_order": "antiferromagnetic"}, "notes_on_the_results": {"notes": ["The conductivity isn't settled, since the fitted force constants give imaginary phonons, among them one of 8i cm⁻¹ at A (in the Brillouin zone of P-3m1), moving the atoms mostly perpendicular to c, with 53% of its kinetic energy on Rb (50% on Rb1) and 45% on O (23% on O1 and 23% on O2), which may be the fit's error or a real instability.", "With the imaginary modes simply left out, phono3py gives 0.60 W/(m K) at 300 K, as a mean over directions, with principal values from 0.48 to 0.85. That is by relaxation times and tunnelling, and without four-phonon scattering. It may be far off, and counts as no value. In our test in DFT, five real crystals with modes of up to 110i cm⁻¹ came out at 0.3 to 1.9 times their measured conductivities.", "The forces are those of the antiferromagnetic state that was calculated, at 0 K. Its spins then have less symmetry than the crystal, so the fit averages the force constants over their domains, and misses the harmonic forces by 1.6%. Heat that the spins carry is left out, and so is their scattering of phonons. That scattering would lower the lattice's part, above all where the spins are disordered. In our test at 300 K, MnF₂, MnO and MnTe, and NiO and Fe₂O₃ with a U, came out at 0.7 to 1.4 times their measured conductivities, but Cr₂O₃ at 3.4 times.", "Its harmonic spectrum, by frozen waves, leaves it unsettled whether any mode is imaginary. The lowest came out at 13i cm⁻¹ at A.", "The remaining notes are on the crystal's structure and ground state.", "Without a U, the gap in r²SCAN of a compound with moments on an open d shell can be several times too narrow.", "The ground state leaves out spin–orbit coupling, which is strong on Ru, and can change or remove the moments, and with them the order and any gap."]}, "run_times": {"this_property": ["Drawing of randomly displaced supercells: 2 s on 4 vCPUs (AMD EPYC).", "r²SCAN single point, 50 runs (spin-polarised): from 24 s (84 atoms, 2×2×2 k-mesh) to 2.5 min (140 atoms, 9 k-points) on 16 vCPUs (AMD EPYC), summing to 48 min.", "PBEsol+U single point, 2 runs (28 atoms, 18 k-points, spin-polarised): 16 to 19 s each on 4 vCPUs (AMD EPYC).", "PBEsol+U single point (28 atoms, 72 k-points, spin-polarised): 15 s on 16 vCPUs (AMD EPYC).", "PBEsol+U search for the lowest filling of the orbitals (28 atoms, 8 k-points, spin-polarised, light settings): 17 s on 4 vCPUs (AMD EPYC).", "PBEsol+U relaxation (28 atoms, 18 k-points, spin-polarised, 5 steps): 13 s on 16 vCPUs (AMD EPYC).", "PBEsol+U single point with band energies, 2 runs (28 atoms, 72 k-points, spin-polarised): 28 s (bands at 27 k-points) and 43 s (bands at 73 k-points) on 16 vCPUs (AMD EPYC).", "PBEsol+U DFPT permittivity and Born charges with their ground state (28 atoms, 48 k-points, further k-points of its own for the field's response, spin-polarised): 77 s on 16 vCPUs (AMD EPYC).", "phono3py, harmonic phonons, after a fit of force constants to given forces (14 atoms, 567 q-points): 45 s on 16 vCPUs (AMD EPYC).", "phono3py, phonon Boltzmann transport by relaxation times with three-phonon scattering, after a fit of force constants to given forces (14 atoms, 567 q-points): 3.4 min on 16 vCPUs (AMD EPYC).", "Together these used 15 vCPU-hours."]}}